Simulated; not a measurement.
{"formula": "MoTe2", "space_group": "P6_3/mmc", "property": "a dopant's or impurity's charge states, levels and formation energy", "of": {"defect": "F on Te's site"}, "series": ["Guests on Te's site in MoTe2 (P6_3/mmc)", "F on Te's site in different crystals"], "results": {"r²SCAN+rVV10": {"method": {"name": "r²SCAN+rVV10 supercell at one k-point, searched from several starting structures in PBEsol, corrected for its size, and set against HSE06's band edges, with the energies of the states that are stable or nearly so from a larger supercell of 114 atoms at four k-points", "program": "VASP 6.6.1 for the supercells and the alignment of the band edges, and our DFT code for the host's permittivities, gap in HSE06 and competing phases, with our own scripts for the search, the relaxations and the size correction", "known_error": "As it's run here, 16 levels of single donors were 0.12 eV from measured ones on average, or 39% of their mean depth. It gave no value for 4 more, which may be the harder ones. The tests of the method as it's run here weren't blind: the calculation, and our rules for which values count, were refined after results on those cases had been seen, though nothing was fitted to them. With earlier builds and no larger supercell, a blind test missed our pass mark on 20 donors, whose depths were 0.15 eV from measured ones on average (75% of the mean depth). Formation energies were checked only for 8 interstitial 3d metals in Si, and were 0.43 eV (16%) from measured ones on average, and mostly too low.", "formation_energies": "They are VASP's, all raised by 0.04 eV, which is our DFT code's difference from it on single points at a charge of +1, each with its own elements. That is because VASP's PAW files here are lighter."}, "values": {"host_band_gap_in_HSE06_eV": 1.19, "stable_charges": [1, 0], "transition_levels": [{"charges": "+1/0", "above_valence_band_eV": 0.82, "below_conduction_band_eV": 0.37}], "formation_energy_with_fermi_level_at_valence_band_top_eV": {"+1": 1.15, "0": 1.97, "-1": 3.27}, "formation_energy_with_fermi_level_in_mid_gap_eV": 1.74, "growth_for_these_energies": {"favours_the_defect": "most", "chemical_potentials_from_elements_at_0_K_eV": {"F": -3.42, "Te": -0.35}, "in_equilibrium_with": ["solid Mo₃Te₄ from the Materials Project", "solid MoF₃ from the Materials Project"]}, "unpaired_electrons": {"+1": 0, "0": 1}, "capture_of_a_carrier": {"check_of_the_relaxation_energy": {"method": "r²SCAN+rVV10 in VASP, on its own structures, corrected for each cell's size", "in_the_first_supercell_at_one_k_point_eV": 0.38, "in_114_atoms_with_four_k_points_eV": 0.4}, "charge_before": 0, "captures": "hole", "zero_phonon_line_eV": 0.82, "relaxation_energy_eV": 0.38, "mean_phonon_energy_meV": 15, "huang_rhys_factor": 25.7, "classical_barrier_to_nonradiative_capture_eV": 0.13, "emission_peak_if_radiative_eV": 0.44, "emission_width_at_300_K_eV": 0.33}}, "bader_charges": {"method": "Bader's partition of r²SCAN+rVV10's density in our DFT code, on VASP's structures and spins, in units of e. They are usually much smaller than formal charges.", "by_the_cell's_charge": {"+1": {"guest": -0.74, "atom_that_it_replaces": -0.34, "nearest_neighbours": [{"element": "Mo", "count": 3, "mean_charge": 0.82, "in_the_perfect_crystal": 0.68}]}, "0": {"guest": -0.75, "atom_that_it_replaces": -0.34, "nearest_neighbours": [{"element": "Mo", "count": 2, "mean_charge": 0.86, "in_the_perfect_crystal": 0.68}]}}}, "second_code": {"method": "Our DFT code repeated the stable states in r²SCAN+rVV10 as single points on VASP's structures and spins, with its own PAW files and its own energies of the elements. It then searched each for a lower electronic state, with the spin free and the atoms held. The structures, the band edges, any change in a larger supercell and any hydrogen-like estimate are taken from the first calculation, so those aren't checked.", "levels_above_valence_band": {"(+1/0)": {"VASP_eV": 0.82, "dft_eV": 0.81, "difference_as_percent_of_the_gap": -0.7}}, "formation_energy_from_the_elements_in_mid_gap": {"VASP_eV": -1.36, "dft_eV": -1.32, "difference_as_percent": 2.9}, "search_by_charge": {"+1": "It found no state more than 0.05 eV lower.", "0": "It found no state more than 0.05 eV lower."}}, "g0w0": {"method": "Our DFT code ran G₀W₀ from r²SCAN, without spin–orbit coupling, on the host's own cell, with a k-mesh of 5×5×2, and on the defect's closed shells, with the supercell's 54 sites and one k-point. A closed shell's quasiparticle gives the level with the atoms held, and our own code corrects that for the cell's size, taking its charge as a point. It also adds the change that treating the layers as dielectric slabs makes to r²SCAN+rVV10's level in that cell. VASP's energy of the relaxation that follows is added where an electron leaves, and subtracted where one arrives. A level that takes several electrons at once is the mean of its steps. These levels weren't converged in the cell's size or checked against measurements, and a d or f level can depend strongly on the functional from which G₀W₀ starts.", "host's_gap_eV": 1.09, "levels": {"(+1/0)": {"r²SCAN+rVV10's_level_as_percent_of_HSE06's_gap": 69, "G₀W₀'s_level_above_its_valence_band_eV": 0.72, "as_percent_of_its_gap": 66, "steps": [{"from_charge": 1, "to_charge": 0, "G₀W₀'s_level_with_the_atoms_held_eV": 0.94, "r²SCAN+rVV10's_relaxation_energy_eV": 0.26, "change_in_a_larger_supercell_eV": 0.04}]}}}}, "HSE06": {"method": {"name": "HSE06 supercell at one k-point, with the atoms relaxed from where r²SCAN+rVV10 left them after a search in PBEsol, and corrected for its size, with r²SCAN+rVV10's changes of energy in a larger supercell of 114 atoms at four k-points", "program": "Our DFT code, after the semilocal runs in VASP 6.6.1, with our own scripts for the search, the relaxations and the size correction", "known_error": "As it's run here, 19 levels of single donors were 0.10 eV from measured ones on average, or 32% of their mean depth. It gave no value for 1 more, which may be the harder ones. The tests of the method as it's run here weren't blind: the calculation, and our rules for which values count, were refined after results on those cases had been seen, though nothing was fitted to them. With an earlier build of VASP, no larger supercell and the atoms held, a blind test missed our pass mark on 20 donors, whose depths were 0.13 eV from measured ones on average (59% of the mean depth)."}, "values": {"host_band_gap_eV": 1.21, "stable_charges": [1, 0], "transition_levels": [{"charges": "+1/0", "above_valence_band_eV": 0.56, "below_conduction_band_eV": 0.65}]}}, "DD-RSH-CAM": {"method": {"name": "DD-RSH-CAM supercell at one k-point, with the atoms relaxed from where r²SCAN+rVV10 left them after a search in PBEsol, and corrected for its size, with r²SCAN+rVV10's changes of energy in a larger supercell of 114 atoms at four k-points", "program": "Our DFT code, after the semilocal runs in VASP 6.6.1, with our own scripts for the search, the relaxations and the size correction", "known_error": "As it's run here, 20 levels of single donors were 0.15 eV from measured ones on average, or 50% of their mean depth, and mostly too deep. The tests of the method as it's run here weren't blind: the calculation, and our rules for which values count, were refined after results on those cases had been seen, though nothing was fitted to them. With an earlier build of VASP, no larger supercell and the atoms held, a blind test missed our pass mark on 17 donors, whose depths were 0.19 eV from measured ones on average (79% of the mean depth)."}, "values": {"host_band_gap_eV": 1.14, "stable_charges": [1, 0], "transition_levels": [{"charges": "+1/0", "above_valence_band_eV": 0.49, "below_conduction_band_eV": 0.65}]}}}, "agreement": "The functionals r²SCAN+rVV10, HSE06 and DD-RSH-CAM agree that this defect can turn positive (a donor level), and that it is stable at a charge of +1 and 0. A level counts here however deep it is, and needn't dope the crystal. The one level that can be compared is (+1/0): r²SCAN+rVV10, HSE06 and DD-RSH-CAM put it 69%, 46% and 43% of the way up their gaps, and differ by 26% of the gap. These results aren't independent: the hybrids start from r²SCAN+rVV10's structures and spins, or from each other's, and try no other charge, and r²SCAN+rVV10 takes HSE06's band edges.", "formation_energy_from_the_elements_in_mid_gap": {"about": "The guest comes from its element at 0 K, and any atom that it replaces returns to its own, so no compound limits their chemical potentials. The Fermi level is in the middle of HSE06's gap, and each method has its own lowest charge there. The elements have r²SCAN's structures and magnetic orders in each method, but for weak moments and moves worth under 0.05 eV, and any change that r²SCAN found in a larger supercell is added in each. Unless it's noted otherwise, the r²SCAN and rev-vdW-DF2 values are VASP's, shifted by our DFT code's difference from it on single points in r²SCAN. The HSE06 value comes from the same code and supercells as its levels, with no dispersion forces. The rev-vdW-DF2 value comes from single points in VASP on r²SCAN's structures and spins, at each charge within 0.5 eV of the lowest in r²SCAN. HSE06's and rev-vdW-DF2's formation energies haven't been checked against measurements. The charge in mid-gap is +1 in r²SCAN+rVV10, 0 in HSE06, +1 in rev-vdW-DF2.", "r²SCAN+rVV10": {"program": "VASP, shifted towards our DFT code", "charge": 1, "energy_eV": -1.32}, "HSE06": {"program": "our DFT code", "charge": 0, "energy_eV": -0.83, "by_charge_with_fermi_level_at_valence_band_top_eV": {"+1": -1.4, "0": -0.83}}, "rev-vdW-DF2": {"program": "VASP, shifted towards our DFT code", "charge": 1, "energy_eV": -1.09}, "agreement": {"on_the_sign": "they agree", "spread_eV": 0.49, "spread_as_percent_of_the_mean_size": 45}}, "explaining_quantities": {"about": "These are for the first supercell, and the charges that came out stable, except those whose energy is only an estimate. Each functional relaxes from the last one's structure, and stops once it's predicted to gain under 8 meV more (16 in r²SCAN, after its first step), so distances may be a few hundredths of an Å off its own minimum, or still the last one's. One k-point can split bonds that should be equal, by as much as 6% for a soft centre in a narrow gap, and so a splitting of that size doesn't show a real distortion. A guest's move off its site may be false too. Orbitals are Kohn–Sham ones at the supercell's one k-point, which misses the band edges, and count from that functional's own valence-band top with no correction for the cell's charge, so they aren't transition levels. The nearest atoms needn't all be bonded.", "host_band_edges_on_r²SCAN+rVV10's_structure_with_the_mean_potentials_aligned": {"r²SCAN+rVV10": {"valence_band_top_eV": 0.0, "conduction_band_bottom_eV": 0.86}, "HSE06": {"valence_band_top_eV": -0.25, "conduction_band_bottom_eV": 0.94}}, "host_static_permittivity_in_r²SCAN_principal_values": [8.9, 20.4, 20.4], "r²SCAN+rVV10": {"moments_and_shares": "within VASP's atomic spheres", "nearest_atoms_of_the_replaced_atom_Å": {"Mo": [2.72, 2.72, 2.72]}, "by_charge": {"+1": {"no_atom_moved_in_this_functional": true, "nearest_atoms_Å": {"Mo": [2.25, 2.25, 2.26]}, "guest_off_its_site_Å": 0.69, "largest_move_of_a_host_atom_Å": 0.14, "the_cell's_moment_μB": 0, "highest_filled_orbital": {"eV": -0.19, "percent_on_the_guest": 0}, "lowest_empty_orbital": {"eV": 0.74, "percent_on_the_guest": 4}}, "0": {"no_atom_moved_in_this_functional": true, "nearest_atoms_Å": {"Mo": [2.16, 2.18, 2.9]}, "guest_off_its_site_Å": 0.69, "largest_move_of_a_host_atom_Å": 0.17, "the_cell's_moment_μB": 1, "moment_on_the_guest_μB": 0.03, "highest_filled_orbital": {"eV": 0.15, "percent_on_the_guest": 4}, "lowest_empty_orbital": {"eV": 1.02, "percent_on_the_guest": 1}}}}, "HSE06": {"moments_and_shares": "Hirshfeld's and Voronoi's, in our DFT code", "nearest_atoms_of_the_replaced_atom_Å": {"Mo": [2.7, 2.71, 2.71]}, "by_charge": {"+1": {"no_atom_moved_in_this_functional": true, "nearest_atoms_Å": {"Mo": [2.24, 2.24, 2.25]}, "guest_off_its_site_Å": 0.69, "largest_move_of_a_host_atom_Å": 0.14, "the_cell's_moment_μB": 0, "highest_filled_orbital": {"eV": -0.2, "percent_on_the_guest": 0}, "lowest_empty_orbital": {"eV": 1.07, "percent_on_the_guest": 2}}, "0": {"nearest_atoms_Å": {"Mo": [2.16, 2.16, 2.93]}, "guest_off_its_site_Å": 0.68, "largest_move_of_a_host_atom_Å": 0.23, "the_cell's_moment_μB": 1, "moment_on_the_guest_μB": 0.03, "highest_filled_orbital": {"eV": -0.11, "percent_on_the_guest": 3}, "lowest_empty_orbital": {"eV": 1.35, "percent_on_the_guest": 1}}}}, "DD-RSH-CAM": {"moments_and_shares": "Hirshfeld's and Voronoi's, in our DFT code", "nearest_atoms_of_the_replaced_atom_Å": {"Mo": [2.7, 2.71, 2.71]}, "by_charge": {"+1": {"no_atom_moved_in_this_functional": true, "nearest_atoms_Å": {"Mo": [2.24, 2.24, 2.25]}, "guest_off_its_site_Å": 0.69, "largest_move_of_a_host_atom_Å": 0.14, "the_cell's_moment_μB": 0, "highest_filled_orbital": {"eV": -0.18, "percent_on_the_guest": 0}, "lowest_empty_orbital": {"eV": 1.04, "percent_on_the_guest": 2}}, "0": {"nearest_atoms_Å": {"Mo": [2.12, 2.12, 2.95]}, "guest_off_its_site_Å": 0.72, "largest_move_of_a_host_atom_Å": 0.23, "the_cell's_moment_μB": 1, "moment_on_the_guest_μB": 0.02, "highest_filled_orbital": {"eV": -0.08, "percent_on_the_guest": 2}, "lowest_empty_orbital": {"eV": 1.27, "percent_on_the_guest": 1}}}}}, "structure": {"host": {"relaxed_in": "r²SCAN+rVV10", "relaxed_by": "our DFT code", "cell": {"a": 3.542, "c": 14.181}, "sites": [["Mo", "2c", "1/3", "2/3", 0.25], ["Te", "4f", "1/3", "2/3", 0.6235]], "starting_structure": "a measured one from the Crystallography Open Database"}, "defect_in_r²SCAN+rVV10": {"supercell_vectors_Å": [[10.627, 0.0, 0.0], [5.313, 9.203, 0.0], [0.0, 0.0, 14.181]], "the_16_nearest_atoms_from_the_guest_by_charge_Å": {"+1": [["Mo", 1.69, -0.97, 1.13], ["Mo", 0.0, 1.95, 1.13], ["Mo", -1.7, -0.98, 1.13], ["Te", -0.01, -0.01, 3.03], ["Te", 1.75, -3.0, -0.71], ["Te", -1.74, -3.01, -0.7], ["Te", 3.48, 0.0, -0.7], ["Te", -3.48, 0.0, -0.7], ["Te", 1.73, 3.02, -0.7], ["Te", -1.73, 3.02, -0.71], ["Mo", 0.01, -4.04, 1.1], ["Mo", -3.5, 2.04, 1.09], ["Mo", 3.52, 2.04, 1.1], ["Te", 3.53, -0.02, 2.88], ["Te", -3.53, -0.02, 2.88], ["Te", 1.74, 3.07, 2.88]], "0": [["Mo", 0.28, 1.76, 1.22], ["Mo", -1.39, -1.14, 1.22], ["Mo", 2.21, -1.3, 1.37], ["Te", 0.39, -0.25, 3.07], ["Te", -1.44, 2.83, -0.59], ["Te", -3.19, -0.2, -0.58], ["Te", 2.06, 2.8, -0.57], ["Te", -1.41, -3.21, -0.57], ["Mo", -3.17, 1.83, 1.23], ["Te", 3.82, -0.23, -0.55], ["Te", 2.1, -3.22, -0.56], ["Te", -1.41, 2.84, 3.03], ["Te", -3.18, -0.23, 3.02], ["Mo", 3.85, 1.81, 1.22], ["Mo", 0.36, -4.25, 1.22], ["Te", 0.34, 1.82, -4.06]]}}}, "notes": {"on all the methods": ["Charges from +1 to −1 were calculated, in a supercell of 54 atoms whose images lie 10.6 Å apart. There, at one mean-value k-point, away from Γ, VASP relaxed 50 defect structures with PBEsol, and then, with r²SCAN+rVV10, the best at each charge that the defect held. A relaxation stops, often at its first step in the second functional, once it is predicted to gain under 4 meV more in the first or 8 meV in the second (16 after its first step), and that gain is counted. One that runs out of steps may have up to 50 meV left. The size correction (after Kumagai and Oba) uses a static permittivity of 9 to 20 by axis. That correction takes the crystal as uniform, and served for the search's comparisons of sites, structures and spins in PBEsol and r²SCAN+rVV10, and for relaxation energies. For the formation energies and levels it was then replaced, in each functional and supercell, by a like correction for a Gaussian charge in a stack of dielectric slabs, one for each layer, with 0.5 Å of vacuum between them and the same overall permittivities. That includes a dipole across the nearest gap between layers, whose size was matched to the far atoms' potentials. None of the tests against measurements used the slabs. Of the structures in PBEsol, 36 began from random distortions, at charges of +1, 0 and −1. Where PBEsol left other forms near the best there, the lowest few were relaxed in r²SCAN+rVV10 too. Last, three in PBEsol began from the best structure of a nearby charge. That stage found no clearly lower state that is counted.", "Each layer's mean position in its plane was held, since in a supercell one defect can make whole layers slide, as it couldn't in a large crystal.", "Only the nearest neighbours are listed, so longer bonds may be left out.", "Every value leaves out spin–orbit coupling, which in r²SCAN+rVV10 hardly changes the host's gap.", "The host was relaxed with its symmetry kept. On a coarser k-mesh that both codes took, VASP's gap with the supercell's PAW files differs from our DFT code's in HSE06 by −0.004 eV (−0.3%), and in DD-RSH-CAM by +0.008 eV (+0.7%).", "DD-RSH-CAM's share of exact exchange comes from the electronic permittivity in r²SCAN, and wasn't made self-consistent. Fitted to the screening in the random-phase approximation on r²SCAN's bands, its inverse range is 1.32 Å⁻¹.", "The search can still miss a lower structure. In 91 settled defects of a random sample, twelve further random starting structures at each charge that they held lowered the least energy at some Fermi level by over 0.1 eV in 11, in r²SCAN's first supercell. The median of those falls was 0.4 eV (17% of the gap), and the largest 1.9 eV. Counting unstable charges too, 27 of 424 states fell by over 0.1 eV. This record's values include no such further random structures.", "To scale any error here, 0.1 eV is 8.4% of this crystal's gap in HSE06. The tests and other runs of ours that the methods' notes cite mostly used earlier builds of the programs."], "on r²SCAN+rVV10": ["Aligned by the mean electrostatic potential, HSE06's valence-band top lies 0.25 eV below r²SCAN+rVV10's, and its conduction-band bottom 0.08 eV above r²SCAN+rVV10's, whose gap is 0.86 eV with the supercell's settings. Unless it is said below, a deep level stays put while those edges move, so its depth changes by that edge's shift.", "With r²SCAN+rVV10, VASP also relaxed the states that are stable or nearly so in a larger supercell, of 114 atoms whose images lie 15.4 Å apart, and corrected them likewise. That changed their energies by −0.05 eV at +1, −0.01 eV at 0, −0.02 eV at 0 with the electron trapped and −0.02 eV at −1. In that cell they and the perfect crystal were last relaxed with four k-points in place of one, which by itself changed their energies by up to 0.01 eV, except that a state with a trapped or a widely spread carrier kept one, and takes that change from a state without it. The results include those changes, while the structures and the relaxation that follows a capture are the first cell's. Any other charge takes the change of the nearest one that was repeated without a trapped carrier. Counting from the valence-band top, the first cell alone gave (+1/0) at 0.78 eV.", "No negative state was found to be stable in the gap (though the crossing (0/−1) lies only 0.12 eV inside the conduction band).", "At a charge of +1, it has 3 Mo at 2.26 Å, where Te had 3 Mo at 2.72 Å, and lies 0.7 Å off the site. At a charge of 0, with one unpaired electron and 77% of the atoms' spin on one Mo, it has 3 Mo at 2.16 to 2.90 Å, where Te had 3 Mo at 2.72 Å, and lies 0.7 Å off the site.", "At a charge of 0 the defect can capture a hole from the valence-band top, which frees 0.82 eV. The atoms then move, by 4.1 amu^½ Å in mass-weighted distance, and give 0.38 eV to phonons, so the emission peaks at 0.44 eV. By the forces that set off that motion, the phonons' mean energy is 15 meV, and so the Huang–Rhys factor is 26. That makes the band 0.18 eV wide at half its height in the cold, and 0.33 eV at 300 K. The two states' parabolas cross 0.13 eV up, which is the classical barrier to capture without light. Any error in HSE06's gap passes into these energies. Stiff modes rule the phonons' mean energy, so the Huang–Rhys factor is a lower bound. In our tests of an earlier version of this method in GaN, emission peaks were 0.15 to 0.9 eV too low, or 4 to 26% of its gap.", "F₂ is taken as no richer than at 1000 K and 1 bar, and all else is at 0 K.", "The chemical potentials rest on energies at 0 K in r²SCAN+rVV10, by our DFT code, of the elements, the host and any competing phases, each relaxed within its symmetry and searched for lower magnetic states in small cells. Those phases were picked from lists of known and predicted crystals by earlier calculations and learned potentials' estimates, so one may have been missed. Unmeasured cells that seem to be only the host with a little of the guest weren't counted."], "on HSE06": ["Our DFT code then relaxed the perfect cell and four of the defect's structures in HSE06, on the same lattice but without dispersion forces. The perfect cell's atoms moved by up to 0.02 Å, which gained 0.15 eV, and the defect's structures were given the same moves beforehand. The valence-band top and the gap of 1.21 eV are HSE06's by our DFT code for the crystal's own cell, whose atoms were relaxed likewise, but on a k-mesh and with its symmetry kept. That widened the gap by 0.02 eV.", "At each structure's end our DFT code searched for a lower electronic state, with the net spin free. The atoms were held in that search, so it can miss a state that is lower only once they have moved. At a charge of −1 that search didn't finish.", "With r²SCAN+rVV10, VASP also relaxed the states that are stable or nearly so in a larger supercell, of 114 atoms whose images lie 15.4 Å apart, and corrected them likewise. That changed their energies by −0.05 eV at +1, −0.01 eV at 0 and −0.02 eV at −1. In that cell they and the perfect crystal were last relaxed with four k-points in place of one, which by itself changed their energies by up to 0.01 eV, except that a state with a trapped or a widely spread carrier kept one, and takes that change from a state without it. HSE06 wasn't run in that cell, and its energies at those charges are given the same changes. Any other charge takes the change of the nearest one that was repeated without a trapped carrier. Where its own electron is spread and not trapped, that state takes the change of the one without it.", "As the Fermi level rises through the gap, the defect's charge goes from +1 to 0. (+1/0) lies 0.56 eV above the valence-band top and 0.65 eV below the conduction-band bottom. No negative state was found to be stable in the gap (though the crossing (0/−1) lies only 0.07 eV inside the conduction band).", "Counting from the valence-band top, the study from r²SCAN+rVV10's energies, in HSE06's gap of 1.19 eV on r²SCAN's structure, has (+1/0) at 0.82 eV.", "At a charge of +1, it has 3 Mo at 2.24 Å, where Te had 3 Mo at 2.71 Å, and lies 0.7 Å off the site. At a charge of 0, with one unpaired electron and 71% of the atoms' spin on one Mo, it has 2 Mo at 2.16 Å, where Te had 3 Mo at 2.71 Å (of which 1 Mo is now 2.93 Å away), and lies 0.7 Å off the site.", "The defect's own relaxation in HSE06 gained 0.00 eV at +1, 0.12 eV at 0 and 0.01 eV at −1.", "At a charge of +1 the defect can capture an electron from the conduction-band bottom, which frees 0.65 eV. Its luminescence isn't settled, since too much of its relaxation depends on how the final state lies in the supercell. The atoms then move, by 4.9 amu^½ Å in mass-weighted distance. Any error in HSE06's gap passes into these energies. The two charges' structures weren't found in matching places and orientations, and copies that are alike in the crystal can differ in energy in this supercell at its one k-point. So the final state was relaxed again from its copy nearest the initial structure, and ended 0.12 eV higher."], "on DD-RSH-CAM": ["Our DFT code then relaxed the perfect cell and four of the defect's structures in DD-RSH-CAM, on the same lattice but without dispersion forces. The perfect cell's atoms moved by up to 0.02 Å, which gained 0.10 eV, and the defect's structures were given the same moves beforehand. The valence-band top and the gap of 1.14 eV are DD-RSH-CAM's by our DFT code for the crystal's own cell, whose atoms were relaxed likewise, but on a k-mesh and with its symmetry kept. That widened the gap by 0.01 eV. DD-RSH-CAM's share of exact exchange falls from 100% at short range to 6% at long range, which is the inverse of the crystal's electronic permittivity, and is half way between at 0.4 Å. Where a band edge is made of d levels whose shell isn't full, DD-RSH-CAM's gap can be far too wide: by 1 to 3 eV in the monoxides from MnO to NiO (Liu et al., 2020, J. Phys.: Condens. Matter 32, 015502). In our tests it is 0.7 eV too wide in TiO₂, whose shell is empty, and in LiCoO₂, whose cobalt has no moment, it is 6.5 eV where HSE06 gives 4.2.", "At each structure's end our DFT code searched for a lower electronic state, with the net spin free. The atoms were held in that search, so it can miss a state that is lower only once they have moved. At a charge of −1 that search didn't finish.", "With r²SCAN+rVV10, VASP also relaxed the states that are stable or nearly so in a larger supercell, of 114 atoms whose images lie 15.4 Å apart, and corrected them likewise. That changed their energies by −0.05 eV at +1, −0.01 eV at 0 and −0.02 eV at −1. In that cell they and the perfect crystal were last relaxed with four k-points in place of one, which by itself changed their energies by up to 0.01 eV, except that a state with a trapped or a widely spread carrier kept one, and takes that change from a state without it. DD-RSH-CAM wasn't run in that cell, and its energies at those charges are given the same changes. Any other charge takes the change of the nearest one that was repeated without a trapped carrier. Where its own electron is spread and not trapped, that state takes the change of the one without it.", "As the Fermi level rises through the gap, the defect's charge goes from +1 to 0. (+1/0) lies 0.49 eV above the valence-band top and 0.65 eV below the conduction-band bottom. No negative state was found to be stable in the gap (though the crossing (0/−1) lies only 0.13 eV inside the conduction band).", "Counting from the valence-band top, the study from r²SCAN+rVV10's energies, in HSE06's gap of 1.2 eV, has (+1/0) at 0.82 eV. That puts (+1/0) 0.37 eV below HSE06's conduction-band bottom.", "At a charge of +1, it has 3 Mo at 2.25 Å, where Te had 3 Mo at 2.71 Å, and lies 0.7 Å off the site. At a charge of 0, with one unpaired electron and 56% of the atoms' spin on one Mo, it has 2 Mo at 2.12 Å, where Te had 3 Mo at 2.71 Å (of which 1 Mo is now 2.95 Å away), and lies 0.7 Å off the site.", "The defect's own relaxation in DD-RSH-CAM gained 0.00 eV at +1, 0.14 eV at 0 and 0.02 eV at −1.", "At a charge of +1 the defect can capture an electron from the conduction-band bottom, which frees 0.65 eV. Its luminescence isn't settled, since too much of its relaxation depends on how the final state lies in the supercell. The atoms then move, by 4.9 amu^½ Å in mass-weighted distance. Any error in DD-RSH-CAM's gap passes into these energies. The two charges' structures weren't found in matching places and orientations, and copies that are alike in the crystal can differ in energy in this supercell at its one k-point. So the final state was relaxed again from its copy nearest the initial structure, and ended 0.13 eV higher."]}, "run_times": ["HSE06 single point, with a search for lower states, in our DFT code, 2 runs (54 atoms): 2,891 to 5,217 s each on 8 vCPUs (Intel Xeon).", "HSE06 relaxation, with a search for lower states, in our DFT code, 6 runs (54 atoms): 636 to 16,163 s each on 8 vCPUs (AMD EPYC, Intel Xeon).", "HSE06 band edges of the host in our DFT code, 2 runs (6 atoms): 17 to 19 s each on 16 vCPUs (AMD EPYC, Intel Xeon).", "HSE06 relaxation of the host's own cell in our DFT code (6 atoms): 12 s on 8 vCPUs (AMD EPYC).", "DD-RSH-CAM single point, with a search for lower states, in our DFT code, 2 runs (54 atoms): 1,320 to 8,488 s each on 8 vCPUs (AMD EPYC, Intel Xeon).", "DD-RSH-CAM relaxation, with a search for lower states, in our DFT code, 6 runs (54 atoms): 913 to 12,523 s each on 8 vCPUs (AMD EPYC, Intel Xeon).", "DD-RSH-CAM band edges of the host in our DFT code, 2 runs (6 atoms): 20 to 57 s each on 16 vCPUs (AMD EPYC, Intel Xeon).", "DD-RSH-CAM relaxation of the host's own cell in our DFT code (6 atoms): 12 s on 8 vCPUs (AMD EPYC).", "HSE06 single point of a reference in our DFT code, 2 runs (2 to 3 atoms): 5 to 43 s each on 8 vCPUs (AMD EPYC).", "r²SCAN+rVV10 single point, with a search for lower states, in our DFT code, 3 runs (54 atoms): 219 to 257 s each on 8 vCPUs (AMD EPYC).", "r²SCAN+rVV10 single point of a reference in our DFT code, 2 runs (2 to 3 atoms): 4 to 8 s each on 8 vCPUs (AMD EPYC).", "G₀W₀ of the host in our DFT code (6 atoms): 56 s on 16 vCPUs (Intel Xeon).", "G₀W₀ of a doped supercell in our DFT code (54 atoms): 386 s on 16 vCPUs (Intel Xeon)."]}